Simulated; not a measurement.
{"formula": "Ca4GeSb", "space_group": "C2/c", "property": "magnetic ground state among collinear orders", "method": {"name": "r²SCAN", "program": "dft", "known_error": "On metals with no moment on V to Ni or in an f shell in our tests, it told rightly whether a magnet has a net moment or is an antiferromagnet in 4 of 7, gave moments to 7 of 18 that have no magnetic order, and made weak magnets' moments several times too large. Its competing phases and elements may have used any of our builds. Put on one zero, their energies agreed within 0.13 meV per atom in nine of ten, but about one magnetic run in fifty ended in another state."}, "notes": ["The values with spin–orbit coupling rest on a further run, with no atom moved and the spins started along c. All the others leave it out."], "caution": "Some of these results are doubtful; see the notes after them.", "structure": {"cell": {"a": 9.576, "b": 13.727, "c": 6.807, "beta": 122.3}, "sites": [["Ca", "8f", 0.1171, 0.1757, 0.0963], ["Ca", "8f", 0.2068, 0.4373, 0.2829], ["Ge", "4e", 0, 0.9988, 0.25], ["Sb", "4e", 0, 0.6355, 0.25]], "relaxed_in": "r²SCAN", "starting_structure": "a calculated one from the Alexandria database"}, "values": {"magnetic_order": "ferromagnetic", "kind_of_order_is_decided_in_this_method": true, "net_moment_μB_per_formula_unit": 0.29, "magnetisation_T": 0.018, "spin_polarisation_at_fermi_level_percent": -68, "with_spin_orbit": {"net_spin_moment_μB_per_formula_unit": 0.32}, "without_it_on_the_same_k_points": {"net_spin_moment_μB_per_formula_unit": 0.33}, "list_of_orders": [{"order": "parallel spins", "energy_meV_per_magnetic_atom": 0}, {"order": "no moments", "energy_meV_per_magnetic_atom": 12.4}]}, "ground_state": {"method": "r²SCAN", "program": "dft", "energy_above_hull_meV_per_atom": 102}, "notes_on_the_results": {"notes": ["By their coarse meshes of k-points, the list's energies can be several meV off.", "The polarisation is averaged over about 0.1 eV, and is negative since it favours the minority spin.", "The moment lies between the atoms. DFT often gives a metal weak moments that the real one lacks, so this one's may not be real.", "This is the lowest state found from eight collinear starts. The list's distances and energies, per magnetic atom, are from rougher runs with fewer k-points, on the structure relaxed from parallel spins. With the two compared states relaxed and with the full k-points, the best other state lies 11.2 meV per magnetic atom higher. Most of the moment lies outside the spheres of the atoms that count as magnetic, so these energies aren't couplings between those atoms' spins. The atoms that count as magnetic here are half of the Ca and all of the Sb."]}}